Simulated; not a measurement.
{"formula": "PbTiO3", "space_group": "P4mm", "property": "each d shell's own U and V, and the gap and moments with them", "method": {"name": "linear response for U and V, starting from the crystal as relaxed in r²SCAN", "program": "dft", "settings": {"element": "Ti"}, "run_in": "PBEsol+U+V", "as_run": ["The DFT code calculated U and V by linear response in PBEsol, without spin and with no atom moved, and repeated that until they were self-consistent."], "by_quantity": ["band gap: PBEsol with its own U and V"], "in_general": "U, the repulsion within a d shell, and V, that with the ligands' p shells, come from their occupations' response to shifted levels, self-consistently in PBEsol, on the ground state's structure and magnetic order. A U belongs to its functional and orbitals, here the 2+ ions'. Gaps missed measured ones by 0.7 eV on average. A 3d oxide's valence top can be falsely O p, as in LiCoO₂. The DFT code calculates the states, their responses and each U and V. Our own scripts take means, gaps and orbitals' shares from its outputs, and the middle of any V that it gives only as a range.", "caveats": ["U and V are calculated, but the orbitals on which they act were chosen here partly for giving gaps nearer to some measured ones, perhaps including this crystal's."]}, "notes": ["The DFT code calculated U and V by linear response in PBEsol, without spin and with no atom moved, and repeated that until they were self-consistent."], "structure": {"cell": {"a": 3.842, "c": 4.486}, "sites": [["Pb", "1a", 0, 0, 0], ["Ti", "1b", 0.5, 0.5, 0.4515], ["O", "1b", 0.5, 0.5, 0.8397], ["O", "2c", 0.5, 0, 0.3486]], "relaxed_in": "r²SCAN", "starting_structure": "a measured one from the Crystallography Open Database"}, "values": {"mean_U_by_linear_response_in_eV": 5.78, "mean_V_to_the_ligands_by_linear_response_in_eV": 1.16, "band_gap_by_PBEsol+U+V_in_eV": 2.57, "largest_moment_of_an_atom_by_PBEsol+U+V_in_μB": 0, "d_share_of_the_valence-band_top_by_PBEsol+U+V_in_%": 3}, "notes_on_the_results": {"notes": ["U: Ti 5.78 eV. V: Ti–O 1.33 eV at 1.74 Å and 1.08 eV at 1.98 Å. The Ti–O bonds of 2.74 Å take the V of those of 1.74 Å, here and in the mean, since they join the same two atoms of the cell.", "Raising the d levels of one Ti atom drives electrons out of its shell at 0.347 per eV with the potential held, and at 0.122 once the other electrons have responded. U is roughly the difference of those two rates' reciprocals.", "Occupations of the natural d orbitals, out of 1: Ti, 2.01 electrons, 0.28, 0.25, 0.18 × 2, 0.11 of each spin.", "Band gap: U and V give 2.57 eV, the same U alone gives 2.50 eV, and plain PBEsol gives 1.78 eV.", "Within 0.3 eV of the k-mesh's band edges, the valence band is 81% O p, 3% Ti d and 17% other orbitals, and the conduction band 51% Ti d, 5% O p and 45% other orbitals. Here d is counted on the 2+ ions' orbitals, and the other orbitals are all the rest, such as s bands and the other cations' empty shells."]}, "run_times": {"this_calculation": ["PBEsol+U+V self-consistent Hubbard parameters by DFPT with ground states and bands (5 atoms, 3×3×3 k-mesh, 8-point q-mesh): 95 s on 4 vCPUs (Intel Xeon)."]}}